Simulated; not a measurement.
{"formula": "YbMgPd", "space_group": "Pnma", "property": "optical response and colour of a metal", "method": {"name": "r²SCAN", "program": "dft", "known_error": "In our tests on 21 metals, its reflectance near 633 nm missed the measured one by 4 percentage points in the median, but by 19 to 28 in copper, TiN and AuAl₂, and in an earlier test by 38 in VN."}, "notes": ["The spectrum is that of independent particles, without local fields or spin–orbit coupling. The free electrons' damping isn't calculated, but taken as 0.1 eV. The transitions between bands are smeared by 0.1 eV, and their lifetimes, which would smooth peaks and dips, are left out.", "A reflectance is a flat surface's at normal incidence, and the colour is that of its mirror reflection in daylight. They and ε are means over polarisations. The film is free-standing and has that mean ε, and the sunlight is AM1.5G. The sphere is far smaller than the wavelength, and a value for a range is a mean over photon energy.", "Correlation, which makes the electrons of a narrow f band heavier, is left out, so the real plasma energies are probably lower. r²SCAN misplaces the f levels of Yb, so the transitions from or to them are unreliable.", "The lowest plasmon is taken as the first energy at which ε₁ rises through zero with an ε₂ under 2, or under 5 if that zero is sharp. The strongest peak of energy loss can lie far higher.", "The remaining notes are on the crystal's structure and ground state.", "r²SCAN binds trivalent Yb too weakly, by about 0.6 eV for each Yb atom beyond its usual error, and divalent YbCl₂ by 0.4, in our tests against measurement. It also puts Yb's filled 4f levels too high, which narrows the gap of a compound of divalent Yb or closes it."], "caution": "The crystal's structure or ground state is in some doubt; see the notes after the results.", "structure": {"cell": {"a": 7.201, "b": 4.221, "c": 8.493}, "sites": [["Yb", "4c", 0.0344, 0.25, 0.1752], ["Mg", "4c", 0.1379, 0.25, 0.5597], ["Pd", "4c", 0.2613, 0.25, 0.8717]], "relaxed_in": "r²SCAN", "starting_structure": "a measured one from the Crystallography Open Database"}, "values": {"unscreened_plasma_energy_of_free_electrons_eV": 3.52, "least_unscreened_plasma_energy_over_polarisations_eV": 3.07, "polarisation_of_plasmon_and_onset": "along b", "lowest_plasmon_eV": 7.51, "interband_onset_eV": null, "reflectance_percent": {"450 nm": 61, "550 nm": 67, "633 nm": 67, "650 nm": 68}, "permittivity_at_633_nm": {"ε1": -11, "ε2": 15}, "interband_ε2": {"0.5 eV": 112, "0.75 eV": 59, "1 eV": 38, "1.25 eV": 31, "1.5 eV": 25, "2 eV": 15, "3 eV": 6.2, "5 eV": 3.5}, "plasmonic_quality_−ε1/ε2_at_633_nm": 0.74, "colour_CIELAB": {"L*": 85, "a*": 0, "b*": 5, "C*": 5}, "sunlight_absorbed_by_an_opaque_piece_percent": 32, "daylight_through_a_10_nm_film_percent": 31, "width_of_hyperbolic_range_eV": 0.0, "absorption_of_a_small_sphere_in_water_um2_per_um3": {"400 to 700 nm": 25, "700 to 1350 nm": 4.4}, "mean_interband_ε2_from_800_to_2500_nm": 49}, "ground_state": {"method": "r²SCAN", "program": "dft", "energy_above_hull_meV_per_atom": 0, "magnetic_order": "none"}, "notes_on_the_results": {"notes": ["The free electrons' plasma energy is 3.52 eV (3.6 along a, 3.8 along b and 3.1 along c). The plasmon is given for light polarised along b, where the crystal conducts best. With the transitions between bands, the lowest plasmon lies at 7.51 eV, where that polarisation's ε₁ rises through zero and ε₂, with the free electrons' part, is 1.9. By axis, the lowest plasmons are: none under 8 eV along a, 7.51 eV along b and none under 8 eV along c.", "For light polarised along b, the ε₂ of the transitions between bands is already over 1 at 0.3 eV, the lowest energy that is looked at, so no onset is given. A clear window, in which it stays under 1 just above the plasmon, is looked for only where the plasmon lies under 5 eV.", "At 633 nm, depending on the polarisation, it reflects 70% along a, 66% along b and 66% along c, a contrast of 4 points.", "The absorption of a small sphere of it in water has no strong, clear peak between 0.5 and 5 eV, but rises to 138 μm² per μm³ by 5 eV. The sphere's plasmon needs ε₁ near −3.5 and a small ε₂.", "From 7.51 eV to 7.81 eV, ε₁ is negative for one polarisation and positive for another, and that is the widest of several such stretches. But to count as hyperbolic it has to be larger in size than ε₂ in both, and no such range is 0.05 eV wide. Within that stretch it comes nearest at 7.64 eV, where ε is −0.30 + 2.0i along a, 0.17 + 2.0i along b and −0.19 + 2.1i along c.", "The remaining notes are on the crystal's structure and ground state.", "Learned potentials relaxed some other structures of this formula and put them higher, and DFT didn't calculate them, so one may still be lower.", "Spin–orbit coupling takes the ground state's density of states at the Fermi level from 0.72 to 1.73 per eV per atom. So large a change may come from a sharp peak, and is then unreliable."]}, "run_times": {"this_property": ["r²SCAN single point with independent-particle optics (12 atoms, 240 k-points, 114 empty bands, k·p interpolation between the k-points): 87 min on 4 vCPUs (AMD EPYC)."]}}